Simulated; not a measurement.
{"formula": "C6H4N3Cl", "space_group": "P-1", "property": "electric field gradients and quadrupole couplings", "method": {"name": "r²SCAN+rVV10", "program": "dft", "known_error": "In our tests on 74 crystals, 83 quadrupole couplings of various elements lay typically 10% from the measured ones, and within 25% four times in five, though small ones can be far off."}, "notes": ["The gradients are for atoms at rest. Vzz is the tensor's principal value of largest size. A coupling is the size of eQVzz/h, for the isotope's tabulated quadrupole moment Q (Stone, IAEA, INDC(NDS)-0833, 2021). A site's number counts its element's sites in the structure's order.", "Our tests had no ²H, and no ¹⁴N in a molecule. Where water or a CH₃, NH₃ or NH₄ group turns, a measured coupling is an average, and can be far smaller.", "The remaining notes are on the crystal's structure and ground state.", "In a crystal of molecules, the gap in r²SCAN+rVV10 was typically 35 to 45% narrower than by G₀W₀ in our tests."], "caution": "Some of these results are doubtful; see the notes after them.", "structure": {"cell": {"a": 6.315, "b": 6.939, "c": 7.907, "alpha": 63.94, "beta": 71.03, "gamma": 70.49}, "sites": [["C", "2i", 0.0924, 0.2063, 0.2582], ["C", "2i", 0.0934, 0.7073, 0.2718], ["C", "2i", 0.1149, 0.2597, 0.7712], ["C", "2i", 0.1718, 0.7249, 0.9813], ["C", "2i", 0.2012, 0.2138, 0.0763], ["C", "2i", 0.2666, 0.7285, 0.7934], ["H", "2i", 0.1218, 0.6943, 0.4046], ["H", "2i", 0.1933, 0.1754, 0.3589], ["H", "2i", 0.3842, 0.2001, 0.0176], ["H", "2i", 0.452, 0.6976, 0.745], ["N", "2i", 0.0663, 0.2471, 0.9569], ["N", "2i", 0.1396, 0.7638, 0.6754], ["N", "2i", 0.2686, 0.6981, 0.119], ["Cl", "2i", 0.3881, 0.2349, 0.6408]], "relaxed_in": "r²SCAN+rVV10", "starting_structure": "a measured one from the Crystallography Open Database"}, "values": {"sites": {"C1": {"Vzz_1e21_V_per_m2": -2.06, "asymmetry": 0.89}, "C2": {"Vzz_1e21_V_per_m2": -2.1, "asymmetry": 0.7}, "C3": {"Vzz_1e21_V_per_m2": 3.24, "asymmetry": 0.31}, "C4": {"Vzz_1e21_V_per_m2": -2.37, "asymmetry": 0.66}, "C5": {"Vzz_1e21_V_per_m2": -3.21, "asymmetry": 0.09}, "C6": {"Vzz_1e21_V_per_m2": 2.85, "asymmetry": 0.54}, "H1": {"Vzz_1e21_V_per_m2": 2.76, "asymmetry": 0.08, "isotope": "2H", "quadrupole_coupling_size_MHz": 0.19, "highest_NQR_line_MHz": 0.147}, "H2": {"Vzz_1e21_V_per_m2": 2.85, "asymmetry": 0.1, "isotope": "2H", "quadrupole_coupling_size_MHz": 0.197, "highest_NQR_line_MHz": 0.153}, "H3": {"Vzz_1e21_V_per_m2": 2.63, "asymmetry": 0.12, "isotope": "2H", "quadrupole_coupling_size_MHz": 0.181, "highest_NQR_line_MHz": 0.141}, "H4": {"Vzz_1e21_V_per_m2": 2.8, "asymmetry": 0.08, "isotope": "2H", "quadrupole_coupling_size_MHz": 0.194, "highest_NQR_line_MHz": 0.149}, "N1": {"Vzz_1e21_V_per_m2": -3.13, "asymmetry": 0.38, "isotope": "14N", "quadrupole_coupling_size_MHz": 1.55, "highest_NQR_line_MHz": 1.31}, "N2": {"Vzz_1e21_V_per_m2": -9.49, "asymmetry": 0.22, "isotope": "14N", "quadrupole_coupling_size_MHz": 4.69, "highest_NQR_line_MHz": 3.77}, "N3": {"Vzz_1e21_V_per_m2": -7.37, "asymmetry": 0.21, "isotope": "14N", "quadrupole_coupling_size_MHz": 3.64, "highest_NQR_line_MHz": 2.92}, "Cl": {"Vzz_1e21_V_per_m2": 37.4, "asymmetry": 0.05, "Vzz_axis": "towards a neighbouring C", "isotope": "35Cl", "quadrupole_coupling_size_MHz": 74.0, "highest_NQR_line_MHz": 37.0}}}, "ground_state": {"method": "r²SCAN+rVV10", "program": "dft", "energy_above_hull_meV_per_atom": 349, "magnetic_order": "none"}, "notes_on_the_results": {"notes": ["By Löwdin's projections, Cl's p orbital along the axis of Vzz holds 1.23 electrons, and the two across it 1.92 each on average. These counts move charge from anions to cations, so they compare only between sites with like neighbours, and to about 0.03 electron. In our tests such counts followed large changes of a gradient, but not always those of about 10%.", "Where the asymmetry is near 1, Vzz's sign and axis say little.", "The remaining notes are on the crystal's structure and ground state.", "Another structure of this formula, in space group P2_1/c, made of separate C₆H₄N₃Cl molecules whose atoms are bonded differently, lies 42 meV per atom below the crystal."]}, "run_times": {"this_property": ["r²SCAN+rVV10 single point with electric field gradients (28 atoms, 144 k-points): 14 s on 16 vCPUs (AMD EPYC).", "r²SCAN+rVV10 single point (28 atoms, 144 k-points): 19 s on 16 vCPUs (Intel Xeon).", "Together these used 8.8 vCPU-minutes."]}}